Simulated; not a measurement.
{"series": "the dangling bonds of one stack, in a stack of SiO₂ on Ge(001)", "what_changes": "its site", "about": "These values are gathered from the members' own records, and the series may have further members that aren't given here. A pair of members is compared in the methods that have both. The methods disagree on it if two put it in opposite orders, each by more than any stated margin, and it's otherwise too close to tell if one is within that margin. Signs are counted likewise. A percentage is null where the mean size is within the margin. Agreement between methods doesn't show that they're right.", "quantities": [{"quantity": "the level +1/0, in eV over the valence edge of Ge", "methods_and_checks": ["Plane-wave PAW DFT, with waves that fade out about a cutoff of 510 eV and end at 561, the one k-point (¼, ¼, ¼) and 0.01 eV of Gaussian smearing. The meta-GGA r²SCAN and the screened hybrid HSE06 each relaxed all the atoms, at a fixed lattice. Each cell is a periodic stack of 200 to 350 atoms or so, and a charge's images are corrected for in a model of layered dielectrics. Each charge has the lowest form that a search found near that site with the charge kept at the defect. Where a level lies outside the stack's gap, one of its charges is only metastable, and may lie several eV over a form that gives its carrier to the bands. A layer's band edges are calculated apart, in the same functional on a k-mesh, and lined up by the potential at its inner atoms. They are the bulk material's, and lack a thin layer's confinement, though a monolayer's are those of the lone sheet. A crystal's have r²SCAN's shift from spin–orbit coupling, which nothing else has, and a glass's lie in the tails of its bands. Against 10 measured levels of dangling bonds at Si and SiC under SiO₂, HSE06 was 0.58 eV off on average (28% of the gap). That failed our check, as it did no better between like cases than predicting no change. On Si its +1/0 levels were on average 0.31 eV too low (28%), and its 0/−1 levels 0.13 eV too high (12%). On SiC those of a C adatom over a second-layer C, which may not be the measured centre, were 2.01 eV too high (62%). Against 46 measured levels of main-group defects in bulk crystals, placed in the middle of such stacks' channels, HSE06 gave a value for 43, and was 0.13 eV off on average (7% of the gap). That missed our marks, but beat predicting no change between like cases. Against 24 measured levels of transition metals placed likewise, HSE06 was 0.18 eV off on average (13% of the gap). That passed our check. Against 9 measured levels in insulators, which are less surely assigned, HSE06 gave a value for 7, and was 0.54 eV off on average (8% of the insulator's calculated gap), mostly too low. That missed our marks, but beat predicting no change between like cases. Against 36 measured valence offsets at insulators, HSE06 was 0.73 eV off on average (36% of their size), mostly too low. That missed our marks, but beat predicting no change between like cases. HSE06's isotropic hyperfine couplings were a median of 22% from 9 measured ones. That missed our marks, but beat predicting no change between like cases."], "members": [{"member": "a dangling bond on Ge, backed by three Ge, 0.7 Å into the Ge from interface 1, Ge(001) under SiO₂ (at H97)", "HSE06": -0.43, "HISS": -0.33, "TASK": -0.67}, {"member": "a dangling bond on Ge, backed by three Ge, 1.0 Å into the Ge from interface 2, Ge(001) under SiO₂ (at H99)", "HSE06": -0.45, "HISS": -0.37, "TASK": -0.73}, {"member": "a dangling bond on Ge, backed by two Ge and one O, 0.6 Å into the Ge from interface 1, Ge(001) under SiO₂ (at H98)", "note": "In HSE06 these two charges are never the lowest together.", "HSE06": 0.14, "HISS": 0.27, "TASK": -0.24, "r²SCAN": -0.15}, {"member": "a dangling bond on Si, backed by two O and one Ge, 1.1 Å into the amorphous SiO₂ from interface 2, Ge(001) under SiO₂ (at H101)", "note": "In HSE06 these two charges are never the lowest together. In r²SCAN charge 0 lies 0.57 eV lower, by its relaxation alone, once the defect has moved to a site nearby, which isn't counted here.", "HSE06": 1.22, "HISS": 1.34, "TASK": 0.78, "r²SCAN": 1.0}], "agreement": {"margin": 0.05, "HISS against HSE06": {"on_each_member's_sign": {"agree": 4, "disagree": 0}, "on_each_pair's_order": {"agree": 5, "disagree": 0, "too_close_to_tell": 1}, "mean_difference": 0.108, "mean_absolute_difference_as_percent_of_the_mean_size": 19.2, "mean_absolute_difference_in_changes_between_members_as_percent_of_their_mean_size": 3.0}, "TASK against HSE06": {"on_each_member's_sign": {"agree": 3, "disagree": 1}, "on_each_pair's_order": {"agree": 5, "disagree": 0, "too_close_to_tell": 1}, "mean_difference": -0.335, "mean_absolute_difference_as_percent_of_the_mean_size": 59.8, "mean_absolute_difference_in_changes_between_members_as_percent_of_their_mean_size": 12.5}, "r²SCAN against HSE06": {"on_each_member's_sign": {"agree": 1, "disagree": 1}, "on_each_pair's_order": {"agree": 1, "disagree": 0}, "mean_difference": -0.255, "mean_absolute_difference_as_percent_of_the_mean_size": 37.5, "mean_absolute_difference_in_changes_between_members_as_percent_of_their_mean_size": 6.5}}}, {"quantity": "the level 0/−1, in eV over the valence edge of Ge", "methods_and_checks": ["Plane-wave PAW DFT, with waves that fade out about a cutoff of 510 eV and end at 561, the one k-point (¼, ¼, ¼) and 0.01 eV of Gaussian smearing. The meta-GGA r²SCAN and the screened hybrid HSE06 each relaxed all the atoms, at a fixed lattice. Each cell is a periodic stack of 200 to 350 atoms or so, and a charge's images are corrected for in a model of layered dielectrics. Each charge has the lowest form that a search found near that site with the charge kept at the defect. Where a level lies outside the stack's gap, one of its charges is only metastable, and may lie several eV over a form that gives its carrier to the bands. A layer's band edges are calculated apart, in the same functional on a k-mesh, and lined up by the potential at its inner atoms. They are the bulk material's, and lack a thin layer's confinement, though a monolayer's are those of the lone sheet. A crystal's have r²SCAN's shift from spin–orbit coupling, which nothing else has, and a glass's lie in the tails of its bands. Against 10 measured levels of dangling bonds at Si and SiC under SiO₂, HSE06 was 0.58 eV off on average (28% of the gap). That failed our check, as it did no better between like cases than predicting no change. On Si its +1/0 levels were on average 0.31 eV too low (28%), and its 0/−1 levels 0.13 eV too high (12%). On SiC those of a C adatom over a second-layer C, which may not be the measured centre, were 2.01 eV too high (62%). Against 46 measured levels of main-group defects in bulk crystals, placed in the middle of such stacks' channels, HSE06 gave a value for 43, and was 0.13 eV off on average (7% of the gap). That missed our marks, but beat predicting no change between like cases. Against 24 measured levels of transition metals placed likewise, HSE06 was 0.18 eV off on average (13% of the gap). That passed our check. Against 9 measured levels in insulators, which are less surely assigned, HSE06 gave a value for 7, and was 0.54 eV off on average (8% of the insulator's calculated gap), mostly too low. That missed our marks, but beat predicting no change between like cases. Against 36 measured valence offsets at insulators, HSE06 was 0.73 eV off on average (36% of their size), mostly too low. That missed our marks, but beat predicting no change between like cases. HSE06's isotropic hyperfine couplings were a median of 22% from 9 measured ones. That missed our marks, but beat predicting no change between like cases."], "members": [{"member": "a dangling bond on Ge, backed by three Ge, 0.7 Å into the Ge from interface 1, Ge(001) under SiO₂ (at H97)", "HSE06": -0.04, "HISS": 0.23, "TASK": -0.19, "r²SCAN": -0.25}, {"member": "a dangling bond on Ge, backed by three Ge, 1.0 Å into the Ge from interface 2, Ge(001) under SiO₂ (at H99)", "HSE06": -0.07, "HISS": 0.2, "TASK": -0.19, "r²SCAN": -0.26}, {"member": "a dangling bond on Ge, backed by two Ge and one O, 0.6 Å into the Ge from interface 1, Ge(001) under SiO₂ (at H98)", "note": "In HSE06 these two charges are never the lowest together.", "HSE06": 0.03, "HISS": 0.31, "TASK": -0.08, "r²SCAN": -0.19}, {"member": "a dangling bond on Si, backed by two O and one Ge, 1.1 Å into the amorphous SiO₂ from interface 2, Ge(001) under SiO₂ (at H101)", "note": "In HSE06 these two charges are never the lowest together. In r²SCAN charge 0 lies 0.57 eV lower, by its relaxation alone, once the defect has moved to a site nearby, which isn't counted here.", "HSE06": 0.93, "HISS": 1.31, "TASK": 0.96, "r²SCAN": 0.65}], "agreement": {"margin": 0.05, "HISS against HSE06": {"on_each_member's_sign": {"agree": 1, "disagree": 1, "too_close_to_tell": 2}, "on_each_pair's_order": {"agree": 5, "disagree": 0, "too_close_to_tell": 1}, "mean_difference": 0.3, "mean_absolute_difference_as_percent_of_the_mean_size": 112.1, "mean_absolute_difference_in_changes_between_members_as_percent_of_their_mean_size": 11.1}, "TASK against HSE06": {"on_each_member's_sign": {"agree": 2, "disagree": 0, "too_close_to_tell": 2}, "on_each_pair's_order": {"agree": 5, "disagree": 0, "too_close_to_tell": 1}, "mean_difference": -0.0875, "mean_absolute_difference_as_percent_of_the_mean_size": 38.3, "mean_absolute_difference_in_changes_between_members_as_percent_of_their_mean_size": 17.9}, "r²SCAN against HSE06": {"on_each_member's_sign": {"agree": 2, "disagree": 0, "too_close_to_tell": 2}, "on_each_pair's_order": {"agree": 5, "disagree": 0, "too_close_to_tell": 1}, "mean_difference": -0.225, "mean_absolute_difference_as_percent_of_the_mean_size": 84.1, "mean_absolute_difference_in_changes_between_members_as_percent_of_their_mean_size": 9.1}}}, {"quantity": "the formation energy of charge +1, in eV, from the site with its H, with atoms exchanged with their elements and the Fermi level at the valence edge of Ge", "methods_and_checks": ["Plane-wave PAW DFT, with waves that fade out about a cutoff of 510 eV and end at 561, the one k-point (¼, ¼, ¼) and 0.01 eV of Gaussian smearing. The meta-GGA r²SCAN and the screened hybrid HSE06 each relaxed all the atoms, at a fixed lattice. Each cell is a periodic stack of 200 to 350 atoms or so, and a charge's images are corrected for in a model of layered dielectrics. Each charge has the lowest form that a search found near that site with the charge kept at the defect. Where a level lies outside the stack's gap, one of its charges is only metastable, and may lie several eV over a form that gives its carrier to the bands. A layer's band edges are calculated apart, in the same functional on a k-mesh, and lined up by the potential at its inner atoms. They are the bulk material's, and lack a thin layer's confinement, though a monolayer's are those of the lone sheet. A crystal's have r²SCAN's shift from spin–orbit coupling, which nothing else has, and a glass's lie in the tails of its bands. Against 10 measured levels of dangling bonds at Si and SiC under SiO₂, HSE06 was 0.58 eV off on average (28% of the gap). That failed our check, as it did no better between like cases than predicting no change. On Si its +1/0 levels were on average 0.31 eV too low (28%), and its 0/−1 levels 0.13 eV too high (12%). On SiC those of a C adatom over a second-layer C, which may not be the measured centre, were 2.01 eV too high (62%). Against 46 measured levels of main-group defects in bulk crystals, placed in the middle of such stacks' channels, HSE06 gave a value for 43, and was 0.13 eV off on average (7% of the gap). That missed our marks, but beat predicting no change between like cases. Against 24 measured levels of transition metals placed likewise, HSE06 was 0.18 eV off on average (13% of the gap). That passed our check. Against 9 measured levels in insulators, which are less surely assigned, HSE06 gave a value for 7, and was 0.54 eV off on average (8% of the insulator's calculated gap), mostly too low. That missed our marks, but beat predicting no change between like cases. Against 36 measured valence offsets at insulators, HSE06 was 0.73 eV off on average (36% of their size), mostly too low. That missed our marks, but beat predicting no change between like cases. HSE06's isotropic hyperfine couplings were a median of 22% from 9 measured ones. That missed our marks, but beat predicting no change between like cases."], "members": [{"member": "a dangling bond on Ge, backed by three Ge, 0.7 Å into the Ge from interface 1, Ge(001) under SiO₂ (at H97)", "HSE06": 1.26, "HISS": 1.26}, {"member": "a dangling bond on Ge, backed by three Ge, 1.0 Å into the Ge from interface 2, Ge(001) under SiO₂ (at H99)", "HSE06": 1.28, "HISS": 1.31}, {"member": "a dangling bond on Ge, backed by two Ge and one O, 0.6 Å into the Ge from interface 1, Ge(001) under SiO₂ (at H98)", "HSE06": 0.73, "HISS": 0.71, "r²SCAN": 0.97}, {"member": "a dangling bond on Si, backed by two O and one Ge, 1.1 Å into the amorphous SiO₂ from interface 2, Ge(001) under SiO₂ (at H101)", "note": "In r²SCAN charge 0 lies 0.57 eV lower, by its relaxation alone, once the defect has moved to a site nearby, which isn't counted here.", "HSE06": 0.28, "HISS": 0.26, "r²SCAN": 0.44}], "agreement": {"margin": 0.05, "all methods": {"on_each_member's_sign": {"agree": 4, "disagree": 0}, "on_each_pair's_order": {"agree": 5, "disagree": 0, "too_close_to_tell": 1}}, "HISS against HSE06": {"on_each_member's_sign": {"agree": 4, "disagree": 0}, "on_each_pair's_order": {"agree": 5, "disagree": 0, "too_close_to_tell": 1}, "mean_difference": -0.0025, "mean_absolute_difference_as_percent_of_the_mean_size": 2.0, "mean_absolute_difference_in_changes_between_members_as_percent_of_their_mean_size": 4.8}, "r²SCAN against HSE06": {"on_each_member's_sign": {"agree": 2, "disagree": 0}, "on_each_pair's_order": {"agree": 1, "disagree": 0}, "mean_difference": 0.2, "mean_absolute_difference_as_percent_of_the_mean_size": 39.6, "mean_absolute_difference_in_changes_between_members_as_percent_of_their_mean_size": 17.8}}}, {"quantity": "the formation energy of charge 0, in eV, from the site with its H, with atoms exchanged with their elements", "methods_and_checks": ["Plane-wave PAW DFT, with waves that fade out about a cutoff of 510 eV and end at 561, the one k-point (¼, ¼, ¼) and 0.01 eV of Gaussian smearing. The meta-GGA r²SCAN and the screened hybrid HSE06 each relaxed all the atoms, at a fixed lattice. Each cell is a periodic stack of 200 to 350 atoms or so, and a charge's images are corrected for in a model of layered dielectrics. Each charge has the lowest form that a search found near that site with the charge kept at the defect. Where a level lies outside the stack's gap, one of its charges is only metastable, and may lie several eV over a form that gives its carrier to the bands. A layer's band edges are calculated apart, in the same functional on a k-mesh, and lined up by the potential at its inner atoms. They are the bulk material's, and lack a thin layer's confinement, though a monolayer's are those of the lone sheet. A crystal's have r²SCAN's shift from spin–orbit coupling, which nothing else has, and a glass's lie in the tails of its bands. Against 10 measured levels of dangling bonds at Si and SiC under SiO₂, HSE06 was 0.58 eV off on average (28% of the gap). That failed our check, as it did no better between like cases than predicting no change. On Si its +1/0 levels were on average 0.31 eV too low (28%), and its 0/−1 levels 0.13 eV too high (12%). On SiC those of a C adatom over a second-layer C, which may not be the measured centre, were 2.01 eV too high (62%). Against 46 measured levels of main-group defects in bulk crystals, placed in the middle of such stacks' channels, HSE06 gave a value for 43, and was 0.13 eV off on average (7% of the gap). That missed our marks, but beat predicting no change between like cases. Against 24 measured levels of transition metals placed likewise, HSE06 was 0.18 eV off on average (13% of the gap). That passed our check. Against 9 measured levels in insulators, which are less surely assigned, HSE06 gave a value for 7, and was 0.54 eV off on average (8% of the insulator's calculated gap), mostly too low. That missed our marks, but beat predicting no change between like cases. Against 36 measured valence offsets at insulators, HSE06 was 0.73 eV off on average (36% of their size), mostly too low. That missed our marks, but beat predicting no change between like cases. HSE06's isotropic hyperfine couplings were a median of 22% from 9 measured ones. That missed our marks, but beat predicting no change between like cases."], "members": [{"member": "a dangling bond on Ge, backed by three Ge, 0.7 Å into the Ge from interface 1, Ge(001) under SiO₂ (at H97)", "HSE06": 0.83, "HISS": 0.93, "r²SCAN": 0.79}, {"member": "a dangling bond on Ge, backed by three Ge, 1.0 Å into the Ge from interface 2, Ge(001) under SiO₂ (at H99)", "HSE06": 0.83, "HISS": 0.94, "r²SCAN": 0.77}, {"member": "a dangling bond on Ge, backed by two Ge and one O, 0.6 Å into the Ge from interface 1, Ge(001) under SiO₂ (at H98)", "HSE06": 0.87, "HISS": 0.98, "r²SCAN": 0.83}, {"member": "a dangling bond on Si, backed by two O and one Ge, 1.1 Å into the amorphous SiO₂ from interface 2, Ge(001) under SiO₂ (at H101)", "note": "In r²SCAN charge 0 lies 0.57 eV lower, by its relaxation alone, once the defect has moved to a site nearby, which isn't counted here.", "HSE06": 1.5, "HISS": 1.61, "r²SCAN": 1.44}], "agreement": {"margin": 0.05, "all methods": {"on_each_member's_sign": {"agree": 4, "disagree": 0}, "on_each_pair's_order": {"agree": 3, "disagree": 0, "too_close_to_tell": 3}}, "HISS against HSE06": {"on_each_member's_sign": {"agree": 4, "disagree": 0}, "on_each_pair's_order": {"agree": 3, "disagree": 0, "too_close_to_tell": 3}, "mean_difference": 0.108, "mean_absolute_difference_as_percent_of_the_mean_size": 10.7, "mean_absolute_difference_in_changes_between_members_as_percent_of_their_mean_size": 1.5}, "r²SCAN against HSE06": {"on_each_member's_sign": {"agree": 4, "disagree": 0}, "on_each_pair's_order": {"agree": 3, "disagree": 0, "too_close_to_tell": 3}, "mean_difference": -0.05, "mean_absolute_difference_as_percent_of_the_mean_size": 5.0, "mean_absolute_difference_in_changes_between_members_as_percent_of_their_mean_size": 3.9}}}, {"quantity": "the formation energy of charge −1, in eV, from the site with its H, with atoms exchanged with their elements and the Fermi level at the valence edge of Ge", "methods_and_checks": ["Plane-wave PAW DFT, with waves that fade out about a cutoff of 510 eV and end at 561, the one k-point (¼, ¼, ¼) and 0.01 eV of Gaussian smearing. The meta-GGA r²SCAN and the screened hybrid HSE06 each relaxed all the atoms, at a fixed lattice. Each cell is a periodic stack of 200 to 350 atoms or so, and a charge's images are corrected for in a model of layered dielectrics. Each charge has the lowest form that a search found near that site with the charge kept at the defect. Where a level lies outside the stack's gap, one of its charges is only metastable, and may lie several eV over a form that gives its carrier to the bands. A layer's band edges are calculated apart, in the same functional on a k-mesh, and lined up by the potential at its inner atoms. They are the bulk material's, and lack a thin layer's confinement, though a monolayer's are those of the lone sheet. A crystal's have r²SCAN's shift from spin–orbit coupling, which nothing else has, and a glass's lie in the tails of its bands. Against 10 measured levels of dangling bonds at Si and SiC under SiO₂, HSE06 was 0.58 eV off on average (28% of the gap). That failed our check, as it did no better between like cases than predicting no change. On Si its +1/0 levels were on average 0.31 eV too low (28%), and its 0/−1 levels 0.13 eV too high (12%). On SiC those of a C adatom over a second-layer C, which may not be the measured centre, were 2.01 eV too high (62%). Against 46 measured levels of main-group defects in bulk crystals, placed in the middle of such stacks' channels, HSE06 gave a value for 43, and was 0.13 eV off on average (7% of the gap). That missed our marks, but beat predicting no change between like cases. Against 24 measured levels of transition metals placed likewise, HSE06 was 0.18 eV off on average (13% of the gap). That passed our check. Against 9 measured levels in insulators, which are less surely assigned, HSE06 gave a value for 7, and was 0.54 eV off on average (8% of the insulator's calculated gap), mostly too low. That missed our marks, but beat predicting no change between like cases. Against 36 measured valence offsets at insulators, HSE06 was 0.73 eV off on average (36% of their size), mostly too low. That missed our marks, but beat predicting no change between like cases. HSE06's isotropic hyperfine couplings were a median of 22% from 9 measured ones. That missed our marks, but beat predicting no change between like cases."], "members": [{"member": "a dangling bond on Ge, backed by three Ge, 0.7 Å into the Ge from interface 1, Ge(001) under SiO₂ (at H97)", "HSE06": 0.79, "HISS": 1.16, "r²SCAN": 0.54}, {"member": "a dangling bond on Ge, backed by three Ge, 1.0 Å into the Ge from interface 2, Ge(001) under SiO₂ (at H99)", "HSE06": 0.76, "HISS": 1.14, "r²SCAN": 0.51}, {"member": "a dangling bond on Ge, backed by two Ge and one O, 0.6 Å into the Ge from interface 1, Ge(001) under SiO₂ (at H98)", "HSE06": 0.9, "HISS": 1.29, "r²SCAN": 0.64}, {"member": "a dangling bond on Si, backed by two O and one Ge, 1.1 Å into the amorphous SiO₂ from interface 2, Ge(001) under SiO₂ (at H101)", "note": "In r²SCAN charge 0 lies 0.57 eV lower, by its relaxation alone, once the defect has moved to a site nearby, which isn't counted here.", "HSE06": 2.43, "HISS": 2.92, "r²SCAN": 2.09}], "agreement": {"margin": 0.05, "all methods": {"on_each_member's_sign": {"agree": 4, "disagree": 0}, "on_each_pair's_order": {"agree": 5, "disagree": 0, "too_close_to_tell": 1}}, "HISS against HSE06": {"on_each_member's_sign": {"agree": 4, "disagree": 0}, "on_each_pair's_order": {"agree": 5, "disagree": 0, "too_close_to_tell": 1}, "mean_difference": 0.407, "mean_absolute_difference_as_percent_of_the_mean_size": 33.4, "mean_absolute_difference_in_changes_between_members_as_percent_of_their_mean_size": 7.2}, "r²SCAN against HSE06": {"on_each_member's_sign": {"agree": 4, "disagree": 0}, "on_each_pair's_order": {"agree": 5, "disagree": 0, "too_close_to_tell": 1}, "mean_difference": -0.275, "mean_absolute_difference_as_percent_of_the_mean_size": 22.5, "mean_absolute_difference_in_changes_between_members_as_percent_of_their_mean_size": 5.5}}}, {"quantity": "the level +1/−1, in eV over the valence edge of Ge", "methods_and_checks": ["Plane-wave PAW DFT, with waves that fade out about a cutoff of 510 eV and end at 561, the one k-point (¼, ¼, ¼) and 0.01 eV of Gaussian smearing. The meta-GGA r²SCAN and the screened hybrid HSE06 each relaxed all the atoms, at a fixed lattice. Each cell is a periodic stack of 200 to 350 atoms or so, and a charge's images are corrected for in a model of layered dielectrics. Each charge has the lowest form that a search found near that site with the charge kept at the defect. Where a level lies outside the stack's gap, one of its charges is only metastable, and may lie several eV over a form that gives its carrier to the bands. A layer's band edges are calculated apart, in the same functional on a k-mesh, and lined up by the potential at its inner atoms. They are the bulk material's, and lack a thin layer's confinement, though a monolayer's are those of the lone sheet. A crystal's have r²SCAN's shift from spin–orbit coupling, which nothing else has, and a glass's lie in the tails of its bands. Against 10 measured levels of dangling bonds at Si and SiC under SiO₂, HSE06 was 0.58 eV off on average (28% of the gap). That failed our check, as it did no better between like cases than predicting no change. On Si its +1/0 levels were on average 0.31 eV too low (28%), and its 0/−1 levels 0.13 eV too high (12%). On SiC those of a C adatom over a second-layer C, which may not be the measured centre, were 2.01 eV too high (62%). Against 46 measured levels of main-group defects in bulk crystals, placed in the middle of such stacks' channels, HSE06 gave a value for 43, and was 0.13 eV off on average (7% of the gap). That missed our marks, but beat predicting no change between like cases. Against 24 measured levels of transition metals placed likewise, HSE06 was 0.18 eV off on average (13% of the gap). That passed our check. Against 9 measured levels in insulators, which are less surely assigned, HSE06 gave a value for 7, and was 0.54 eV off on average (8% of the insulator's calculated gap), mostly too low. That missed our marks, but beat predicting no change between like cases. Against 36 measured valence offsets at insulators, HSE06 was 0.73 eV off on average (36% of their size), mostly too low. That missed our marks, but beat predicting no change between like cases. HSE06's isotropic hyperfine couplings were a median of 22% from 9 measured ones. That missed our marks, but beat predicting no change between like cases."], "members": [{"member": "a dangling bond on Ge, backed by two Ge and one O, 0.6 Å into the Ge from interface 1, Ge(001) under SiO₂ (at H98)", "HSE06": 0.08, "HISS": 0.29, "TASK": -0.16, "r²SCAN": -0.17}, {"member": "a dangling bond on Si, backed by two O and one Ge, 1.1 Å into the amorphous SiO₂ from interface 2, Ge(001) under SiO₂ (at H101)", "note": "In r²SCAN charge 0 lies 0.57 eV lower, by its relaxation alone, once the defect has moved to a site nearby, which isn't counted here.", "HSE06": 1.07, "HISS": 1.33, "TASK": 0.87, "r²SCAN": 0.82}], "agreement": {"margin": 0.05, "HISS against HSE06": {"on_each_member's_sign": {"agree": 2, "disagree": 0}, "on_each_pair's_order": {"agree": 1, "disagree": 0}, "mean_difference": 0.235, "mean_absolute_difference_as_percent_of_the_mean_size": 40.9, "mean_absolute_difference_in_changes_between_members_as_percent_of_their_mean_size": 5.1}, "TASK against HSE06": {"on_each_member's_sign": {"agree": 1, "disagree": 1}, "on_each_pair's_order": {"agree": 1, "disagree": 0}, "mean_difference": -0.22, "mean_absolute_difference_as_percent_of_the_mean_size": 38.3, "mean_absolute_difference_in_changes_between_members_as_percent_of_their_mean_size": 4.0}, "r²SCAN against HSE06": {"on_each_member's_sign": {"agree": 1, "disagree": 1}, "on_each_pair's_order": {"agree": 1, "disagree": 0}, "mean_difference": -0.25, "mean_absolute_difference_as_percent_of_the_mean_size": 43.5, "mean_absolute_difference_in_changes_between_members_as_percent_of_their_mean_size": 0.0}}}]}